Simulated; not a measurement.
{"subject": "Diffusion of Zr along the Σ3 (111)[1-10] symmetric tilt boundary of Mo (bcc)", "series": ["Solutes and the host's own atoms diffusing along the Σ3 (111)[1-10] symmetric tilt boundary of Mo (bcc), in which the moving element changes", "Diffusion of Zr along grain boundaries of Mo (bcc), in which the boundary changes", "Diffusion of Zr along the Σ3 (111)[1-10] symmetric tilt boundary of metals, in which the host changes"], "method": "Plane-wave PAW r²SCAN, at a cutoff of 450 eV, with no spin–orbit coupling, zero-point energy, tunnelling or entropy. The periodic cell has 120 sites and one defect, 8.9 Å from its images. Its size is fixed, as are the atoms at its second boundary, 13.9 Å away. The perfect crystal's cell has 128 sites, and meshes that are about as dense. A learned potential proposed the defect's forms and the hops between them, some of several atoms at once, within about 4.5 Å of the boundary. An optimiser of ours then relaxed on r²SCAN's forces the forms that might be lowest, and the forms and saddles of the lowest routes, aiming at 0.03 eV/Å, on 6 k-points and with a Gaussian smearing of 0.25 eV. Those runs had no spin. It passed by those of the host's hops that the potential, corrected by the case's DFT results, put about 0.3 eV or more under their route's top. Hops in which atoms pass from site to site in a ring round the cell were left out. Each relaxed hop was traced from end to end, in steps that move no atom by more than about 1 Å, so a short one may have no points but its ends and its top. No frequencies were calculated. Each energy is a single point on 30 k-points, with a search for lower electronic states, extrapolated from a smearing of 0.15 eV. There the program solves a few k-points and interpolates to the rest, and the search's trials take a coarser mesh. The other methods are such single points on r²SCAN's deciding structures, on 30 k-points, scaled to their own volume of Mo: PBEsol (300 eV, lengths × 0.9932) and RPBE (300 eV, lengths × 1.008). Lengths, charges and moments are r²SCAN's. A route is a chain of hops that carries Zr on without end, at least partly along the named direction, and its migration barrier is its highest point over that defect's lowest form. A guest and its vacancy or extra atom travel together, within about half the cell's width, so routes on which they part are left out. Each activation energy counts from the lowest state in its own cell, so where the boundary binds the mover it can have a higher one than the crystal and still carry more. An activation energy adds the cost of forming that defect from the lowest state of Zr in the same cell, with the host's atoms taken from or given to the perfect crystal.", "known_errors": "In random cases without a gap, a second search, twice as hard and on another potential, changed the easiest direction's value by 0.03 eV on average (2% of the mean value), and by over 0.1 eV in 4 of 32, and the other direction's by 0.02 eV on average (1% of the mean value), and by over 0.1 eV in 3 of 32. In tests, mostly of metals' grain boundaries, a new search in a cell of about twice the area changed the easiest direction's value by 0.15 eV on average (8% of the mean value), and by over 0.1 eV in 7 of 12, and the other direction's by 0.13 eV on average (6% of the mean value), and by over 0.1 eV in 3 of 11. One ordered boundary or interface at 0 K isn't a real one, which is more disordered and has many routes.", "lab_check": "This sort missed its lab check, of activation energies in metals. Differences between guests in one metal were off by 0.41 eV, or 148% of their measured size. Differences between metals' self-diffusion were off by 0.50 eV, or 54% of their measured size. Most guests' measurements are of the triple product, which includes segregation, and were compared with the route's top over the guest in the perfect crystal. The median of three of our higher-energy boundaries stood for a polycrystal. Each was taken in its easiest direction, though a real polycrystal needs the harder ones too.", "clean_boundary": {"method": "r²SCAN", "crystal": "bcc", "sigma": 3, "disorientation_deg": 60.0, "energy_J_m2": 2.026, "excess_volume_A": 0.26, "work_of_separation_J_m2": 4.41, "roomiest_hole_radius_A": 2.1, "roomiest_hole_radius_in_the_bulk_A": 1.76, "repeat_in_coincidence_cells": 1, "found_by": "A search of 2,861 trials on interatomic potentials, ranked by the learned PET-MAD, varied the grains' slide, the boundary's number of atoms and its repeat, at the crystal's composition. r²SCAN relaxed the lowest candidates, and this is the lowest of those that ended soundly, or the simplest that ties with it. Another form lies within 3% of its energy."}, "in_the_perfect_crystal": [{"defect": "Zr on a site", "searched": {"PET-MAD": {"starts": 5, "forms": 1}, "r²SCAN": {"forms": 1}}, "forms": [{"form": "A", "Zr": {"neighbours_A": {"Mo": [2.78, 2.78, 2.78, 2.78, 2.78, 2.78, 2.78, 2.78, 3.17, 3.17, 3.17, 3.17, 3.17, 3.17]}, "next_atom_beyond_those_A": 4.46, "Voronoi_volume_A3": 16.4, "from_the_nearest_Mo_site_A": 0.0, "Bader_charge_e": 1.2}, "over_the_lowest_form_eV": {"r²SCAN": 0.0}}], "lowest_form_over_the_lowest_state_of_Zr_here_eV": {"r²SCAN": 0.0, "PBEsol": 0.0, "RPBE": 0.0}}, {"defect": "Zr in place of Mo, with one Mo vacancy", "searched": {"PET-MAD": {"starts": 25, "forms": 6, "paths": 12}, "r²SCAN": {"forms": 2, "paths": 2}}, "forms": [{"form": "A", "Zr": {"neighbours_A": {"Mo": [2.75, 2.75, 2.75, 2.84, 2.84, 2.84, 2.96, 3.08, 3.08, 3.08, 3.26, 3.27, 3.27]}, "next_atom_beyond_those_A": 4.24, "Voronoi_volume_A3": 18.7, "from_the_nearest_Mo_site_A": 0.23, "Bader_charge_e": 1.25}, "emptiest_Mo_site_before_it_was_emptied": {"neighbours_A": {"Mo": [2.73, 2.73, 2.73, 2.73, 2.73, 2.73, 2.73, 2.73, 3.15, 3.15, 3.15, 3.15, 3.15, 3.15]}, "next_atom_beyond_those_A": 4.46, "Voronoi_volume_A3": 15.6}, "nearest_atom_to_that_site_now_A": 2.5, "Zr_to_that_A": 2.5, "over_the_lowest_form_eV": {"r²SCAN": 0.0}}, {"form": "B", "Zr": {"neighbours_A": {"Mo": [2.78, 2.78, 2.78, 2.78, 2.78, 2.78, 2.79, 2.79, 3.16, 3.16, 3.16, 3.16, 3.18, 3.18]}, "next_atom_beyond_those_A": 4.45, "Voronoi_volume_A3": 16.4, "from_the_nearest_Mo_site_A": 0.02, "Bader_charge_e": 1.2}, "emptiest_Mo_site_before_it_was_emptied": {"neighbours_A": {"Mo": [2.73, 2.73, 2.73, 2.73, 2.73, 2.73, 2.73, 2.73, 3.15, 3.15, 3.15, 3.15, 3.15, 3.15]}, "next_atom_beyond_those_A": 4.46, "Voronoi_volume_A3": 15.6}, "nearest_atom_to_that_site_now_A": 2.68, "Zr_to_that_A": 4.44, "over_the_lowest_form_eV": {"r²SCAN": 0.21}}], "lowest_form_over_the_lowest_state_of_Zr_here_eV": {"r²SCAN": 2.87, "PBEsol": 2.82, "RPBE": 2.59}, "main_hops": [{"hop": 1, "between_forms": ["A", "A"], "atoms_that_move_A": [["Zr", 2.28]], "Zr_at_the_top": {"neighbours_A": {"Mo": [2.74, 2.74, 2.74, 2.74, 2.74, 2.74]}, "next_atom_beyond_those_A": 3.4, "Voronoi_volume_A3": 20.4, "Bader_charge_e": 1.22}, "top_over_its_two_ends_eV": {"r²SCAN": [0.74, 0.74]}, "top_over_the_lowest_form_eV": {"r²SCAN": 0.74}}, {"hop": 2, "between_forms": ["A", "B"], "atoms_that_move_A": [["Mo", 2.65]], "Mo_at_the_top": {"neighbours_A": {"Mo": [2.64, 2.67, 2.67, 2.72, 2.72, 2.75, 3.17, 3.17], "Zr": [3.13]}, "next_atom_beyond_those_A": 3.62, "Voronoi_volume_A3": 19.3, "Bader_charge_e": 0.05}, "top_over_its_two_ends_eV": {"r²SCAN": [1.47, 1.26]}, "top_over_the_lowest_form_eV": {"r²SCAN": 1.47}}], "lowest_route_in_any_direction": {"hops_in_a_repeat": 7, "repeat_A": 2.74, "highest_hop": 2, "migration_barrier_eV": {"r²SCAN": 1.47, "PBEsol": 1.35, "RPBE": 1.3}}}, {"defect": "Zr as an interstitial, or on a site beside an interstitial Mo atom", "not_calculated": "The learned potential put this defect's forms, and any routes that it found, over 1 eV above another's."}], "at_the_boundary": [{"defect": "Zr on a site", "searched": {"PET-MAD": {"starts": 25, "forms": 9}, "r²SCAN": {"forms": 3}}, "forms": [{"form": "A", "Zr": {"height_A": 1.53, "neighbours_A": {"Mo": [2.74, 2.74, 2.75, 2.92, 2.93, 2.94, 2.98, 3.06, 3.12, 3.17, 3.39, 3.4, 3.41]}, "next_atom_beyond_those_A": 3.53, "Voronoi_volume_A3": 18.6, "from_the_nearest_Mo_site_A": 0.39, "Bader_charge_e": 1.29}, "over_the_lowest_form_eV": {"r²SCAN": 0.0}}, {"form": "B", "Zr": {"height_A": 0.01, "neighbours_A": {"Mo": [2.83, 2.84, 2.9, 2.91, 2.91, 2.92, 2.97, 2.98, 3.16, 3.17, 3.23, 3.25, 3.31, 3.32]}, "next_atom_beyond_those_A": 4.45, "Voronoi_volume_A3": 19.1, "from_the_nearest_Mo_site_A": 0.0, "Bader_charge_e": 1.33}, "over_the_lowest_form_eV": {"r²SCAN": 0.09}}], "lowest_form_over_the_lowest_state_of_Zr_here_eV": {"r²SCAN": 0.0, "PBEsol": 0.0, "RPBE": 0.0}}, {"defect": "Zr in place of Mo, with one Mo vacancy", "searched": {"PET-MAD": {"starts": 261, "forms": 273, "paths": 938}, "r²SCAN": {"forms": 19, "paths": 6, "further_tops_looked_at": 27}}, "forms": [{"form": "A", "Zr": {"height_A": 1.29, "neighbours_A": {"Mo": [2.83, 2.84, 2.84, 2.85, 2.92, 3.01, 3.09, 3.2, 3.2, 3.2, 3.35, 3.35]}, "next_atom_beyond_those_A": 3.55, "Voronoi_volume_A3": 20.0, "from_the_nearest_Mo_site_A": 0.64, "Bader_charge_e": 1.35}, "emptiest_Mo_site_before_it_was_emptied": {"height_A": 1.22, "neighbours_A": {"Mo": [2.44, 2.57, 2.66, 2.67, 2.67, 2.74, 2.83, 2.96, 3.05, 3.05, 3.05]}, "next_atom_beyond_those_A": 3.89, "Voronoi_volume_A3": 15.4}, "nearest_atom_to_that_site_now_A": 2.14, "Zr_to_that_A": 2.52, "host_atoms_well_off_their_sites": 3, "over_the_lowest_form_eV": {"r²SCAN": 0.0}}, {"form": "B", "Zr": {"height_A": 1.43, "neighbours_A": {"Mo": [2.84, 2.84, 2.84, 2.86, 2.92, 2.98, 3.08, 3.21, 3.21, 3.23, 3.33, 3.34]}, "next_atom_beyond_those_A": 3.57, "Voronoi_volume_A3": 20.0, "from_the_nearest_Mo_site_A": 0.57, "Bader_charge_e": 1.36}, "emptiest_Mo_site_before_it_was_emptied": {"height_A": 1.22, "neighbours_A": {"Mo": [2.44, 2.57, 2.66, 2.67, 2.67, 2.74, 2.83, 2.96, 3.05, 3.05, 3.05]}, "next_atom_beyond_those_A": 3.89, "Voronoi_volume_A3": 15.4}, "nearest_atom_to_that_site_now_A": 2.02, "Zr_to_that_A": 2.27, "over_the_lowest_form_eV": {"r²SCAN": 0.15}}, {"form": "C", "Zr": {"height_A": 1.47, "neighbours_A": {"Mo": [2.83, 2.83, 2.84, 2.85, 2.86, 3.04, 3.14, 3.17, 3.19, 3.22, 3.29, 3.36, 3.52]}, "next_atom_beyond_those_A": 3.55, "Voronoi_volume_A3": 19.9, "from_the_nearest_Mo_site_A": 0.5, "Bader_charge_e": 1.35}, "emptiest_Mo_site_before_it_was_emptied": {"height_A": 1.22, "neighbours_A": {"Mo": [2.44, 2.57, 2.66, 2.67, 2.67, 2.74, 2.83, 2.96, 3.05, 3.05, 3.05]}, "next_atom_beyond_those_A": 3.89, "Voronoi_volume_A3": 15.4}, "nearest_atom_to_that_site_now_A": 2.02, "Zr_to_that_A": 2.36, "over_the_lowest_form_eV": {"r²SCAN": 0.24}}, {"form": "D", "Zr": {"height_A": 1.49, "neighbours_A": {"Mo": [2.83, 2.83, 2.83, 2.84, 2.89, 3.01, 3.15, 3.17, 3.2, 3.22, 3.24, 3.38, 3.51, 3.52]}, "next_atom_beyond_those_A": 3.72, "Voronoi_volume_A3": 19.9, "from_the_nearest_Mo_site_A": 0.46, "Bader_charge_e": 1.34}, "emptiest_Mo_site_before_it_was_emptied": {"height_A": 1.22, "neighbours_A": {"Mo": [2.44, 2.57, 2.66, 2.67, 2.67, 2.74, 2.83, 2.96, 3.05, 3.05, 3.05]}, "next_atom_beyond_those_A": 3.89, "Voronoi_volume_A3": 15.4}, "nearest_atom_to_that_site_now_A": 2.02, "Zr_to_that_A": 2.41, "over_the_lowest_form_eV": {"r²SCAN": 0.33}}, {"form": "E", "Zr": {"height_A": 0.96, "neighbours_A": {"Mo": [2.56, 2.78, 2.79, 2.8, 2.81, 2.81, 2.82, 2.83, 3.16, 3.18, 3.2, 3.31, 3.35]}, "next_atom_beyond_those_A": 3.81, "Voronoi_volume_A3": 16.8, "from_the_nearest_Mo_site_A": 0.27, "Bader_charge_e": 1.11}, "emptiest_Mo_site_before_it_was_emptied": {"height_A": 1.21, "neighbours_A": {"Mo": [2.44, 2.57, 2.66, 2.67, 2.67, 2.73, 2.87, 2.95, 3.05, 3.05, 3.05]}, "next_atom_beyond_those_A": 3.91, "Voronoi_volume_A3": 15.4}, "nearest_atom_to_that_site_now_A": 2.2, "Zr_to_that_A": 4.84, "host_atoms_well_off_their_sites": 3, "over_the_lowest_form_eV": {"r²SCAN": 1.43}}, {"form": "F", "Zr": {"height_A": 1.36, "neighbours_A": {"Mo": [2.59, 2.62, 2.77, 2.8, 2.91, 2.93, 2.95, 3.12, 3.13]}, "next_atom_beyond_those_A": 3.36, "Voronoi_volume_A3": 18.4, "from_the_nearest_Mo_site_A": 0.74, "Bader_charge_e": 1.09}, "emptiest_Mo_site_before_it_was_emptied": {"height_A": 1.92, "neighbours_A": {"Mo": [2.66, 2.67, 2.67, 2.73, 2.74, 2.75, 2.76, 3.11, 3.18, 3.18, 3.19, 3.22, 3.29]}, "next_atom_beyond_those_A": 3.83, "Voronoi_volume_A3": 17.0}, "nearest_atom_to_that_site_now_A": 1.5, "Zr_to_that_A": 1.95, "host_atoms_well_off_their_sites": 1, "over_the_lowest_form_eV": {"r²SCAN": 2.0}}, {"form": "G", "Zr": {"height_A": 1.34, "neighbours_A": {"Mo": [2.59, 2.62, 2.75, 2.85, 2.9, 2.93, 2.96, 3.09, 3.11, 3.24]}, "next_atom_beyond_those_A": 3.41, "Voronoi_volume_A3": 18.1, "from_the_nearest_Mo_site_A": 0.65, "Bader_charge_e": 1.1}, "emptiest_Mo_site_before_it_was_emptied": {"height_A": 1.92, "neighbours_A": {"Mo": [2.66, 2.67, 2.67, 2.73, 2.74, 2.75, 2.76, 3.11, 3.18, 3.18, 3.19, 3.22, 3.29]}, "next_atom_beyond_those_A": 3.83, "Voronoi_volume_A3": 17.0}, "nearest_atom_to_that_site_now_A": 1.53, "Zr_to_that_A": 2.02, "host_atoms_well_off_their_sites": 1, "over_the_lowest_form_eV": {"r²SCAN": 2.01}}, {"form": "H", "Zr": {"height_A": 1.34, "neighbours_A": {"Mo": [2.59, 2.62, 2.75, 2.84, 2.9, 2.93, 2.96, 3.09, 3.12]}, "next_atom_beyond_those_A": 3.26, "Voronoi_volume_A3": 18.2, "from_the_nearest_Mo_site_A": 0.65, "Bader_charge_e": 1.1}, "emptiest_Mo_site_before_it_was_emptied": {"height_A": 1.92, "neighbours_A": {"Mo": [2.66, 2.67, 2.67, 2.73, 2.74, 2.75, 2.76, 3.11, 3.18, 3.18, 3.19, 3.22, 3.29]}, "next_atom_beyond_those_A": 3.83, "Voronoi_volume_A3": 17.0}, "nearest_atom_to_that_site_now_A": 1.52, "Zr_to_that_A": 2.02, "host_atoms_well_off_their_sites": 1, "over_the_lowest_form_eV": {"r²SCAN": 2.01}}, {"form": "I", "Zr": {"height_A": 1.3, "neighbours_A": {"Mo": [2.57, 2.62, 2.81, 2.86, 2.9, 2.92, 3.01, 3.02, 3.02, 3.03]}, "next_atom_beyond_those_A": 3.41, "Voronoi_volume_A3": 17.8, "from_the_nearest_Mo_site_A": 0.5, "Bader_charge_e": 1.14}, "emptiest_Mo_site_before_it_was_emptied": {"height_A": 1.92, "neighbours_A": {"Mo": [2.66, 2.67, 2.67, 2.73, 2.74, 2.75, 2.76, 3.11, 3.18, 3.18, 3.19, 3.22, 3.29]}, "next_atom_beyond_those_A": 3.83, "Voronoi_volume_A3": 17.0}, "nearest_atom_to_that_site_now_A": 1.56, "Zr_to_that_A": 2.16, "host_atoms_well_off_their_sites": 2, "over_the_lowest_form_eV": {"r²SCAN": 2.09}}, {"form": "J", "Zr": {"height_A": 1.47, "neighbours_A": {"Mo": [2.5, 2.57, 2.82, 2.82, 2.87, 2.89, 2.91, 2.92, 2.92, 2.93, 3.05]}, "next_atom_beyond_those_A": 4.01, "Voronoi_volume_A3": 16.5, "from_the_nearest_Mo_site_A": 0.29, "Bader_charge_e": 1.01}, "emptiest_Mo_site_before_it_was_emptied": {"height_A": 1.92, "neighbours_A": {"Mo": [2.66, 2.67, 2.67, 2.73, 2.74, 2.75, 2.76, 3.11, 3.18, 3.18, 3.19, 3.22, 3.29]}, "next_atom_beyond_those_A": 3.83, "Voronoi_volume_A3": 17.0}, "nearest_atom_to_that_site_now_A": 1.46, "Zr_to_that_A": 5.04, "host_atoms_well_off_their_sites": 4, "over_the_lowest_form_eV": {"r²SCAN": 2.57}}], "lowest_form_over_the_lowest_state_of_Zr_here_eV": {"r²SCAN": 0.46, "PBEsol": 0.49, "RPBE": 0.43}, "main_hops": [{"hop": 1, "between_forms": ["G", "C"], "atoms_that_move_A": [["Zr", 1.72], ["Mo", 1.31], ["Mo", 0.87]], "Zr_at_the_top": {"height_A": 1.34, "neighbours_A": {"Mo": [2.59, 2.62, 2.75, 2.85, 2.9, 2.93, 2.96, 3.09, 3.11, 3.24]}, "next_atom_beyond_those_A": 3.41, "Voronoi_volume_A3": 18.1, "Bader_charge_e": 1.1}, "top": "Its higher end, as no barrier was found between the two.", "top_over_its_two_ends_eV": {"r²SCAN": [0.0, 1.77]}, "top_over_the_lowest_form_eV": {"r²SCAN": 2.01}}, {"hop": 2, "between_forms": ["F", "D"], "atoms_that_move_A": [["Zr", 1.68], ["Mo", 1.34]], "Zr_at_the_top": {"height_A": 1.36, "neighbours_A": {"Mo": [2.64, 2.71, 2.73, 2.76, 2.82, 2.88, 2.88]}, "next_atom_beyond_those_A": 3.21, "Voronoi_volume_A3": 18.4, "Bader_charge_e": 1.11}, "top_over_its_two_ends_eV": {"r²SCAN": [0.1, 1.77]}, "top_over_the_lowest_form_eV": {"r²SCAN": 2.1}}, {"hop": 3, "between_forms": ["J", "one that isn't listed"], "atoms_that_move_A": [["Mo", 1.36], ["Mo", 1.15], ["Mo", 1.12]], "Mo_at_the_top": {"height_A": 1.39, "neighbours_A": {"Mo": [2.5, 2.63, 2.64, 2.65, 2.68, 2.72, 2.82, 3.06, 3.17]}, "next_atom_beyond_those_A": 3.22, "Voronoi_volume_A3": 16.5, "Bader_charge_e": -0.03}, "top": "Its higher end, as no barrier was found between the two.", "top_over_the_lowest_form_eV": {"r²SCAN": 2.57}}, {"hop": 4, "between_forms": ["J", "H"], "atoms_that_move_A": [["Mo", 1.2], ["Mo", 1.11], ["Mo", 1.04], ["Mo", 0.84], ["Mo", 0.83]], "Mo_at_the_top": {"height_A": 1.38, "neighbours_A": {"Mo": [2.5, 2.63, 2.66, 2.67, 2.68, 2.69, 2.83, 3.05, 3.13]}, "next_atom_beyond_those_A": 3.22, "Voronoi_volume_A3": 16.4, "Bader_charge_e": -0.03}, "top": "Its higher end, as no barrier was found between the two.", "top_over_its_two_ends_eV": {"r²SCAN": [0.0, 0.56]}, "top_over_the_lowest_form_eV": {"r²SCAN": 2.57}}, {"hop": 5, "between_forms": ["I", "E"], "atoms_that_move_A": [["Mo", 1.96], ["Mo", 1.62], ["Mo", 1.15], ["Mo", 0.92], ["Mo", 0.86]], "Mo_at_the_top": {"height_A": 0.04, "neighbours_A": {"Mo": [2.53, 2.64, 2.66, 2.86, 3.03, 3.07, 3.11, 3.13, 3.18]}, "next_atom_beyond_those_A": 3.61, "Voronoi_volume_A3": 19.1, "Bader_charge_e": 0.05}, "top_over_its_two_ends_eV": {"r²SCAN": [0.57, 1.23]}, "top_over_the_lowest_form_eV": {"r²SCAN": 2.66}}], "lowest_route_along_[1-10]": {"hops_in_a_repeat": 11, "repeat_A": {"[1-10]": 4.46, "[11-2]": 0.0}, "highest_hop": 4, "migration_barrier_eV": {"r²SCAN": 2.57, "PBEsol": 2.34, "RPBE": 2.29}}, "lowest_route_along_[11-2]": {"hops_in_a_repeat": 18, "repeat_A": {"[1-10]": 2.23, "[11-2]": 3.86}, "highest_hop": 5, "migration_barrier_eV": {"r²SCAN": 2.66, "PBEsol": 2.46, "RPBE": 2.43}}}, {"defect": "Zr as an interstitial, or on a site beside an interstitial Mo atom", "searched": {"PET-MAD": {"starts": 208, "forms": 86, "paths": 986}, "r²SCAN": {"forms": 11, "paths": 8, "further_tops_looked_at": 20}}, "forms": [{"form": "A", "Zr": {"height_A": 2.69, "neighbours_A": {"Mo": [2.78, 2.81, 2.89, 2.91, 2.93, 2.96, 2.98, 3.01, 3.02, 3.19, 3.25, 3.25, 3.3, 3.45, 3.51]}, "next_atom_beyond_those_A": 4.25, "Voronoi_volume_A3": 18.9, "from_the_nearest_Mo_site_A": 0.24, "Bader_charge_e": 1.33}, "Mo_atom_farthest_off_a_site": {"height_A": 0.27, "neighbours_A": {"Mo": [2.31, 2.46, 2.61, 2.67, 2.69, 2.76, 2.84, 2.95, 2.98, 2.99, 3.03]}, "next_atom_beyond_those_A": 3.45, "Voronoi_volume_A3": 14.5, "from_the_nearest_Mo_site_A": 1.67}, "Zr_to_that_A": 3.45, "host_atoms_well_off_their_sites": 4, "over_the_lowest_form_eV": {"r²SCAN": 0.0}}, {"form": "B", "Zr": {"height_A": 2.69, "neighbours_A": {"Mo": [2.77, 2.81, 2.89, 2.9, 2.94, 2.95, 2.99, 3.01, 3.03, 3.18, 3.24, 3.26, 3.31, 3.45, 3.52]}, "next_atom_beyond_those_A": 4.25, "Voronoi_volume_A3": 18.9, "from_the_nearest_Mo_site_A": 0.19, "Bader_charge_e": 1.32}, "Mo_atom_farthest_off_a_site": {"height_A": 0.45, "neighbours_A": {"Mo": [2.36, 2.58, 2.69, 2.69, 2.69, 2.79, 2.8, 2.81, 3.06, 3.06, 3.07]}, "next_atom_beyond_those_A": 3.37, "Voronoi_volume_A3": 15.0, "from_the_nearest_Mo_site_A": 1.47}, "Zr_to_that_A": 3.52, "host_atoms_well_off_their_sites": 5, "over_the_lowest_form_eV": {"r²SCAN": 0.01}}, {"form": "C", "Zr": {"height_A": 2.7, "neighbours_A": {"Mo": [2.76, 2.85, 2.86, 2.9, 2.9, 2.98, 3.0, 3.01, 3.02, 3.19, 3.19, 3.3, 3.31, 3.47, 3.53]}, "next_atom_beyond_those_A": 4.26, "Voronoi_volume_A3": 18.9, "from_the_nearest_Mo_site_A": 0.2, "Bader_charge_e": 1.32}, "Mo_atom_farthest_off_a_site": {"height_A": 0.3, "neighbours_A": {"Mo": [2.31, 2.48, 2.64, 2.65, 2.7, 2.74, 2.9, 2.91, 2.96, 3.01, 3.03]}, "next_atom_beyond_those_A": 3.49, "Voronoi_volume_A3": 14.6, "from_the_nearest_Mo_site_A": 1.63}, "Zr_to_that_A": 3.53, "host_atoms_well_off_their_sites": 4, "over_the_lowest_form_eV": {"r²SCAN": 0.02}}, {"form": "D", "Zr": {"height_A": 2.5, "neighbours_A": {"Mo": [2.36, 2.45, 2.71, 2.74, 2.74, 2.76, 2.87, 2.96, 3.0, 3.0, 3.01]}, "next_atom_beyond_those_A": 3.58, "Voronoi_volume_A3": 15.1, "from_the_nearest_Mo_site_A": 0.6, "Bader_charge_e": 0.88}, "Mo_atom_farthest_off_a_site": {"height_A": 0.17, "neighbours_A": {"Zr": [2.36], "Mo": [2.38, 2.59, 2.65, 2.68, 2.81, 2.89, 2.91, 2.92, 3.0, 3.08]}, "next_atom_beyond_those_A": 3.52, "Voronoi_volume_A3": 14.5, "from_the_nearest_Mo_site_A": 1.78}, "Zr_to_that_A": 2.36, "host_atoms_well_off_their_sites": 4, "over_the_lowest_form_eV": {"r²SCAN": 1.87}}], "lowest_form_over_the_lowest_state_of_Zr_here_eV": {"r²SCAN": 0.93, "PBEsol": 0.98, "RPBE": 0.87}, "main_hops": [{"hop": 1, "between_forms": ["D", "A"], "atoms_that_move_A": [["Mo", 2.61], ["Zr", 2.47]], "Zr_at_the_top": {"height_A": 2.67, "neighbours_A": {"Mo": [2.52, 2.52, 2.63, 2.67, 2.68, 2.78, 2.87, 3.08]}, "next_atom_beyond_those_A": 3.16, "Voronoi_volume_A3": 16.7, "Bader_charge_e": 0.94}, "top_over_its_two_ends_eV": {"r²SCAN": [0.86, 2.72]}, "top_over_the_lowest_form_eV": {"r²SCAN": 2.72}}, {"hop": 2, "between_forms": ["D", "C"], "atoms_that_move_A": [["Mo", 2.64], ["Zr", 2.62]], "Zr_at_the_top": {"height_A": 2.72, "neighbours_A": {"Mo": [2.51, 2.52, 2.62, 2.69, 2.69, 2.83, 2.83, 3.07]}, "next_atom_beyond_those_A": 3.15, "Voronoi_volume_A3": 16.7, "Bader_charge_e": 0.94}, "top_over_its_two_ends_eV": {"r²SCAN": [0.86, 2.7]}, "top_over_the_lowest_form_eV": {"r²SCAN": 2.73}}], "lowest_route_along_[1-10]": {"hops_in_a_repeat": 7, "repeat_A": {"[1-10]": 2.23, "[11-2]": 3.86}, "highest_hop": 2, "migration_barrier_eV": {"r²SCAN": 2.73, "PBEsol": 2.67, "RPBE": 2.58}}, "lowest_route_along_[11-2]": {"hops_in_a_repeat": 7, "repeat_A": {"[1-10]": 2.23, "[11-2]": 3.86}, "highest_hop": 2, "migration_barrier_eV": {"r²SCAN": 2.73, "PBEsol": 2.67, "RPBE": 2.58}}}], "result": {"in the perfect crystal": {"carried_in_r²SCAN_by": "Zr in place of Mo, with one Mo vacancy", "activation_energy_eV": {"r²SCAN": 4.34, "PBEsol": 4.17, "RPBE": 3.89}}, "along [1-10]": {"carried_in_r²SCAN_by": "Zr in place of Mo, with one Mo vacancy", "activation_energy_eV": {"r²SCAN": 3.03, "PBEsol": 2.83, "RPBE": 2.72}}, "along [11-2]": {"carried_in_r²SCAN_by": "Zr in place of Mo, with one Mo vacancy", "activation_energy_eV": {"r²SCAN": 3.13, "PBEsol": 2.94, "RPBE": 2.86}}, "segregation_energy_eV_negative_if_bound": {"r²SCAN": -0.58, "PBEsol": -0.5, "RPBE": -0.49}, "easiest_top_over_the_lowest_state_in_the_perfect_crystal_eV": {"r²SCAN": 2.46, "PBEsol": 2.33, "RPBE": 2.23}, "easiest_direction_less_the_perfect_crystal_eV": {"r²SCAN": -1.3, "PBEsol": -1.35, "RPBE": -1.17}, "agreement": "The methods agree on the sign. In r²SCAN, PBEsol and RPBE the activation energy is lower along the boundary. They span 0.18 eV, or 13% of the largest.", "with_the_segregation_energy_counted": {"about": "That difference plus the segregation energy is the change in the activation energy of the flux of Zr, while it's dilute and in equilibrium with the perfect crystal. A strongly bound one soon fills its sites, and then gains less.", "easiest_direction_less_the_perfect_crystal_eV": {"r²SCAN": -1.88, "PBEsol": -1.84, "RPBE": -1.66}, "agreement": "The methods agree on the sign. In r²SCAN, PBEsol and RPBE that flux has a lower activation energy along the boundary. They span 0.22 eV, or 12% of the largest."}, "log10_rates": {"about": "The common logarithm of (kT/h) exp(−E/kT), per second, with that activation energy as E. The prefactor is assumed, and entropies and correlation are left out, so it may be off by a few powers of ten.", "at_100_C": {"easiest direction": {"r²SCAN": -28.0, "PBEsol": -25.3, "RPBE": -23.8, "spread": 4.2}, "perfect crystal": {"r²SCAN": -45.7, "PBEsol": -43.4, "RPBE": -39.6, "spread": 6.1}}, "at_400_C": {"easiest direction": {"r²SCAN": -9.5, "PBEsol": -8.0, "RPBE": -7.2, "spread": 2.3}, "perfect crystal": {"r²SCAN": -19.3, "PBEsol": -18.1, "RPBE": -16.0, "spread": 3.3}}}}, "structures": {"of": "Zr in place of Mo, with one Mo vacancy, at the boundary, relaxed in r²SCAN", "cell_A": [[8.9117, 0.0, 0.0], [4.4559, 7.7178, 0.0], [0.0, 0.0, 27.8113]], "boundary_at_z_A": 13.91, "symbols": "Mo Mo Mo Mo Mo Mo Mo Mo Mo Mo Mo Mo Mo Mo Mo Mo Mo Mo Mo Mo Mo Mo Mo Mo Mo Mo Mo Mo Mo Mo Mo Mo Mo Mo Mo Mo Mo Mo Mo Mo Mo Mo Mo Mo Mo Mo Mo Mo Mo Mo Mo Mo Mo Mo Mo Mo Mo Mo Mo Mo Mo Mo Mo Mo Mo Mo Mo Mo Mo Mo Mo Mo Mo Mo Mo Mo Mo Mo Mo Mo Mo Mo Mo Mo Mo Mo Mo Mo Mo Mo Mo Mo Mo Mo Mo Mo Mo Mo Mo Mo Mo Mo Mo Mo Mo Mo Mo Mo Mo Mo Mo Mo Mo Mo Mo Mo Mo Mo Zr", "lowest_form_A": [[3.34, 1.93, 0.01], [1.06, 0.78, 1.22], [5.52, 3.34, 1.92], [5.62, 3.09, 25.91], [1.17, 0.51, 26.6], [5.57, 5.79, 0.01], [3.29, 4.64, 1.22], [7.74, 7.2, 1.92], [7.85, 6.95, 25.91], [3.4, 4.37, 26.6], [7.8, 1.93, 0.01], [5.51, 0.78, 1.22], [9.97, 3.34, 1.92], [10.08, 3.09, 25.91], [5.63, 0.51, 26.6], [10.03, 5.79, 0.01], [7.74, 4.64, 1.22], [12.2, 7.2, 1.92], [12.31, 6.95, 25.91], [7.85, 4.37, 26.6], [3.28, 2.06, 2.86], [1.05, 0.77, 3.8], [5.51, 3.35, 4.69], [3.27, 2.06, 5.61], [1.05, 0.77, 6.53], [5.49, 3.34, 7.45], [3.27, 2.06, 8.36], [1.03, 0.77, 9.27], [5.49, 3.34, 10.17], [3.26, 2.06, 11.11], [1.03, 0.76, 12.0], [5.47, 3.32, 12.91], [3.26, 2.05, 13.82], [7.73, 4.61, 14.76], [3.33, 1.93, 16.6], [5.68, 3.05, 17.84], [1.18, 0.5, 18.48], [3.41, 1.81, 19.46], [5.63, 3.1, 20.41], [1.19, 0.5, 21.29], [3.41, 1.8, 22.21], [5.64, 3.08, 23.13], [1.18, 0.52, 24.02], [3.4, 1.8, 24.96], [5.51, 5.92, 2.86], [3.28, 4.63, 3.8], [7.73, 7.2, 4.69], [5.5, 5.92, 5.61], [3.27, 4.63, 6.53], [7.73, 7.21, 7.45], [5.49, 5.92, 8.35], [3.26, 4.63, 9.27], [7.72, 7.2, 10.17], [5.49, 5.92, 11.1], [3.26, 4.63, 12.0], [7.72, 7.21, 12.92], [5.42, 5.94, 13.82], [7.62, 7.17, 15.45], [3.24, 4.82, 14.88], [5.61, 5.76, 16.66], [7.92, 6.95, 17.84], [3.43, 4.41, 18.46], [5.62, 5.68, 19.42], [7.87, 6.96, 20.41], [3.42, 4.38, 21.28], [5.63, 5.66, 22.21], [7.87, 6.94, 23.13], [3.4, 4.38, 24.02], [5.63, 5.65, 24.95], [7.74, 2.06, 2.86], [5.51, 0.77, 3.8], [9.96, 3.35, 4.69], [7.73, 2.06, 5.61], [5.5, 0.77, 6.53], [9.96, 3.34, 7.45], [7.72, 2.05, 8.36], [5.49, 0.77, 9.28], [9.94, 3.34, 10.17], [7.72, 2.07, 11.09], [5.5, 0.76, 12.01], [9.96, 3.33, 12.9], [7.76, 2.07, 13.82], [9.75, 0.68, 14.9], [5.45, 3.41, 15.45], [7.86, 1.95, 16.7], [10.07, 3.1, 17.84], [5.68, 0.51, 18.55], [7.88, 1.77, 19.47], [10.1, 3.09, 20.4], [5.65, 0.51, 21.29], [7.87, 1.79, 22.2], [10.09, 3.08, 23.13], [5.63, 0.52, 24.03], [7.86, 1.79, 24.96], [9.96, 5.92, 2.86], [7.74, 4.63, 3.8], [12.19, 7.21, 4.69], [9.96, 5.92, 5.61], [7.73, 4.63, 6.53], [12.18, 7.21, 7.44], [9.96, 5.92, 8.36], [7.72, 4.63, 9.26], [12.18, 7.2, 10.18], [9.93, 5.91, 11.09], [7.7, 4.63, 12.01], [12.14, 7.21, 12.9], [9.95, 5.86, 13.82], [10.01, 3.3, 15.43], [10.01, 5.71, 16.69], [12.31, 6.99, 17.44], [7.86, 4.39, 18.61], [10.14, 5.67, 19.46], [12.34, 6.94, 20.33], [7.87, 4.38, 21.29], [10.1, 5.66, 22.2], [12.32, 6.94, 23.12], [7.86, 4.38, 24.02], [10.09, 5.65, 24.96], [-3.16, 0.6, 15.2]], "top_of_the_easiest_route_A": [[3.34, 1.93, 0.01], [1.06, 0.78, 1.22], [5.52, 3.34, 1.92], [5.62, 3.09, 25.91], [1.17, 0.51, 26.6], [5.57, 5.79, 0.01], [3.29, 4.64, 1.22], [7.74, 7.2, 1.92], [7.85, 6.95, 25.91], [3.4, 4.37, 26.6], [7.8, 1.93, 0.01], [5.51, 0.78, 1.22], [9.97, 3.34, 1.92], [10.08, 3.09, 25.91], [5.63, 0.51, 26.6], [10.03, 5.79, 0.01], [7.74, 4.64, 1.22], [12.2, 7.2, 1.92], [12.31, 6.95, 25.91], [7.85, 4.37, 26.6], [3.29, 2.07, 2.87], [1.06, 0.77, 3.8], [5.52, 3.35, 4.7], [3.3, 2.06, 5.61], [1.07, 0.78, 6.54], [5.53, 3.36, 7.45], [3.3, 2.07, 8.38], [1.07, 0.79, 9.27], [5.54, 3.36, 10.2], [3.31, 2.06, 11.09], [1.08, 0.79, 12.02], [5.47, 3.33, 12.9], [3.31, 1.96, 13.9], [6.5, 3.92, 15.29], [3.36, 1.81, 16.64], [5.53, 3.04, 17.61], [1.16, 0.52, 18.55], [3.38, 1.8, 19.46], [5.62, 3.09, 20.36], [1.16, 0.51, 21.28], [3.39, 1.8, 22.2], [5.62, 3.08, 23.12], [1.17, 0.52, 24.02], [3.4, 1.79, 24.95], [5.52, 5.92, 2.87], [3.29, 4.63, 3.8], [7.75, 7.21, 4.7], [5.52, 5.92, 5.61], [3.3, 4.64, 6.54], [7.76, 7.21, 7.45], [5.53, 5.93, 8.37], [3.3, 4.64, 9.28], [7.76, 7.19, 10.19], [5.54, 5.92, 11.09], [3.31, 4.62, 12.07], [7.77, 7.25, 12.84], [5.49, 5.92, 13.8], [7.8, 6.68, 15.26], [3.38, 4.16, 15.48], [5.55, 5.74, 16.72], [7.84, 7.02, 17.72], [3.38, 4.35, 18.54], [5.64, 5.63, 19.46], [7.84, 6.94, 20.37], [3.39, 4.36, 21.29], [5.62, 5.65, 22.2], [7.85, 6.94, 23.11], [3.39, 4.37, 24.02], [5.63, 5.65, 24.95], [7.74, 2.07, 2.87], [5.52, 0.77, 3.8], [9.98, 3.35, 4.7], [7.75, 2.06, 5.61], [5.52, 0.78, 6.54], [9.98, 3.36, 7.45], [7.76, 2.07, 8.38], [5.54, 0.79, 9.27], [9.98, 3.36, 10.2], [7.76, 2.1, 11.11], [5.54, 0.79, 12.02], [10.06, 3.32, 12.89], [7.77, 2.02, 13.89], [10.11, 0.87, 14.94], [5.44, 0.9, 14.94], [7.82, 1.89, 16.75], [10.13, 3.04, 17.62], [5.6, 0.52, 18.54], [7.84, 1.83, 19.45], [10.06, 3.09, 20.36], [5.61, 0.51, 21.28], [7.85, 1.8, 22.2], [10.07, 3.08, 23.12], [5.62, 0.52, 24.02], [7.85, 1.79, 24.95], [9.97, 5.92, 2.87], [7.75, 4.63, 3.8], [12.2, 7.21, 4.7], [9.98, 5.92, 5.61], [7.75, 4.64, 6.54], [12.21, 7.21, 7.45], [9.99, 5.93, 8.37], [7.76, 4.63, 9.29], [12.22, 7.21, 10.18], [9.98, 5.92, 11.09], [7.77, 4.62, 12.2], [12.22, 7.24, 12.81], [10.06, 5.91, 13.8], [9.13, 3.92, 15.29], [10.08, 5.73, 16.74], [12.3, 6.95, 17.87], [7.84, 4.38, 18.4], [10.05, 5.63, 19.47], [12.3, 6.94, 20.41], [7.84, 4.36, 21.27], [10.07, 5.65, 22.2], [12.3, 6.94, 23.13], [7.85, 4.38, 24.02], [10.08, 5.65, 24.95], [-1.14, -0.65, 15.37]]}, "run_times": ["search for forms and paths on the learned potential PET-MAD, 30 runs (119 to 129 atoms): 2 to 2,802 s each on 8 vCPUs (AMD EPYC, Intel Xeon).", "search for forms and paths on the learned potential PET-MAD, 2 runs (119 to 121 atoms): 2,445 to 5,744 s each on 16 vCPUs (AMD EPYC).", "force constants on the learned potential PET-MAD, from which DFT's optimiser starts, 21 runs (119 to 121 atoms): 23 to 172 s each on 8 vCPUs (AMD EPYC, Intel Xeon).", "r²SCAN relaxations of forms, paths and saddles in the DFT code, 29 runs (119 to 121 atoms): 13 to 152 s each on one H100.", "r²SCAN single point, with a search for lower electronic states, in the DFT code, 25 runs (119 to 128 atoms): 33 to 56 s each on one H100.", "PBEsol stresses of the perfect crystal, for its lattice, in the DFT code (1 atoms): 5 s on 16 vCPUs (AMD EPYC).", "PBEsol single point, with a search for lower electronic states, in the DFT code, 11 runs (119 to 128 atoms): 20 to 35 s each on one H100.", "RPBE stresses of the perfect crystal, for its lattice, in the DFT code (1 atoms): 4 s on 16 vCPUs (AMD EPYC).", "RPBE single point, with a search for lower electronic states, in the DFT code, 11 runs (119 to 128 atoms): 16 to 27 s each on one H100.", "r²SCAN single point, with a search for lower electronic states, in the DFT code, 2 runs (120 to 128 atoms): 265 to 537 s each on 16 vCPUs (AMD EPYC).", "PBEsol single point, with a search for lower electronic states, in the DFT code, 2 runs (120 to 128 atoms): 143 to 201 s each on 16 vCPUs (AMD EPYC).", "RPBE single point, with a search for lower electronic states, in the DFT code, 2 runs (120 to 128 atoms): 108 to 193 s each on 16 vCPUs (AMD EPYC).", "r²SCAN relaxations of forms, paths and saddles in the DFT code, 5 runs (127 to 128 atoms): 459 to 1,427 s each on 8 vCPUs (AMD EPYC 9755)."]}